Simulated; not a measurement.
{"material": "amorphous SiO₂/largely crystalline HfO₂ with an oxide layer of 75% Nb and 25% Al", "family": "dipole layers between amorphous silica and largely crystalline hafnia", "design": {"dopant": "Nb", "codopant": "Al", "share": 25}, "added_cations_1e14_per_cm2": {"Al": 1.81, "Nb": 5.44}, "method": "Learned potentials made this structure. NEP89 quenched the two films, and PET-MAD relaxed them, and then, with every mass set to 25 u, melted the middle of the stack at 5000 K, held it at 3200 K for 4.5 ps, cooled it to 1400 K in 9 ps and then to 100 K, and relaxed it. r²SCAN at 500 eV (PAW, Γ point, dipole correction) then relaxed it for up to 12 steps, towards 0.12 eV/Å. Atoms tagged 0 stayed where the potentials put them, and those tagged 2 moved as one body. The undoped stacks' and crystalline oxides' values were calculated beforehand in the DFT code, with the same PAW files. A threshold shift is the vacuum step of a blank, which is the same stack with a layer of HfO₂, less this stack's.", "check_against_measurements": "This method missed its check: for six elements, differences between mean shifts were 0.32 V off, where 0.25 was allowed and predicting no change gives 0.44. That supports a large change's direction, and not its size. The other quantities are unchecked. Measured with Al alone, in other stacks: +40 mV for each 10¹⁴/cm² (Suarez-Segovia et al., IEEE Electron Device Letters), and +0.12 V for 0.56 nm of its oxide (Zheng et al., IEEE Transactions on Electron Devices, 2022). No measured shift was compared for Nb.", "limits": "There is no silicon channel, gate metal or fixed charge, and the layer was put at the interface by hand. The potentials have no explicit long-range electrostatics. PET-MAD's energies favour large dipoles more than r²SCAN's do, so it probably exaggerates differences between layers. The slab's free faces can set its gap. The melt's height is fixed by an assumed volume for each oxide, which the added thickness mostly repeats.", "note": "This is one small glass. Its step scatters from glass to glass by 0.6 to 1.2 V, depending on the layer, so only the mean of many is a prediction. A state's shares are as the DFT code divides it among the atoms, and another division would give other shares.", "zero_of_the_shifts": "The blank only adds HfO₂ to HfO₂, which should shift nothing, yet its vacuum step lies 0.26 ± 0.05 V from that of the stack with no layer, for an unknown cause. So the zero of these shifts is unsure by about that much, and those from the blank were mostly more negative than the measured ones. This layer's mean shift is negative from the blank and positive from the stack with no layer, so the calculation doesn't show which way it moves a threshold.", "threshold_shift_of_all_cells_V": {"mean": -0.023, "standard_error": 0.067, "cells": 127, "mean_from_the_stack_with_no_layer": 0.238}, "r2SCAN": {"vacuum_step_hafnia_less_silica_eV": -2.17, "slab_gap_eV": 3.267, "highest_filled_state_shares": {"Si": 0.02, "O": 0.96, "Hf": 0.01, "Al": 0.0, "Nb": 0.01}, "lowest_empty_state_shares": {"Si": 0.0, "O": 0.29, "Hf": 0.06, "Al": 0.0, "Nb": 0.65}, "threshold_shift_V": 0.777, "largest_force_left_eV_per_angstrom": 0.426, "dopants": {"Al": {"effective_coordination_number": 4.88, "oxygen_bond_angstrom": 1.845, "share_of_its_oxygens_on_Si": 0.1, "share_of_its_oxygens_on_Hf": 0.5}, "Nb": {"effective_coordination_number": 4.66, "oxygen_bond_angstrom": 1.913, "share_of_its_oxygens_on_Si": 0.12, "share_of_its_oxygens_on_Hf": 0.62}}, "Si_O_Si_bridges": 45, "oxygens_on_one_Si": 6, "O_O_bonds": 0}, "structure_from_the_learned_potentials": {"cell_angstrom": [10.5, 10.5, 29.0], "elements": "Si O O O O O O O O O Si Si O Si O O O O O Si O O Si Si Si O O Si O O O O O Si Si Si Si O O O Si O Si O O Si O Si O O O O O O O Si Si O O Si O Si Si O O Si O O O O O Si Hf Hf O Hf Hf O O O Hf O Hf O O O O O O O O O O O Hf Hf O O O O O O O O O O O Hf O O O Hf O Hf Hf O Hf O O Hf O Hf Hf O O Hf O O Hf O O Hf Hf O Hf O O O Hf O Hf O O Hf O Al O O O O O O O O Nb O Nb O Nb Nb O Nb Nb Al O O O O O O", "tags": "01001000000011111010000110011010001111010101011010101011001001100001111011121212221222222221112211222112122112121211121212221112211121211112122111111111111111111111111111", "positions_angstrom": [[1.001, 0.464, 6.025], [0.876, 9.279, 9.806], [0.733, 9.462, 5.399], [10.414, 1.648, 5.684], [2.442, 8.603, 12.095], [9.079, 9.995, 8.363], [3.467, 5.588, 7.238], [7.79, 6.24, 5.037], [2.524, 7.428, 5.412], [0.857, 7.606, 7.35], [3.625, 1.691, 6.489], [9.263, 5.832, 5.62], [3.669, 3.268, 11.761], [2.582, 8.234, 13.712], [6.21, 1.749, 12.013], [7.555, 3.819, 12.03], [6.94, 6.237, 11.842], [1.061, 4.887, 7.587], [0.54, 10.476, 12.054], [0.24, 6.236, 7.98], [2.949, 3.075, 6.976], [9.174, 3.035, 7.717], [0.988, 7.881, 5.748], [7.946, 5.129, 11.193], [2.255, 3.75, 11.033], [4.939, 6.402, 5.089], [7.831, 2.153, 5.659], [0.042, 1.396, 11.404], [0.241, 6.379, 9.549], [4.55, 7.909, 7.169], [4.515, 1.442, 10.16], [6.599, 3.22, 7.717], [0.977, 0.293, 7.631], [2.572, 4.368, 7.85], [7.644, 2.308, 11.498], [0.081, 10.384, 8.896], [0.314, 6.17, 11.142], [7.271, 9.071, 10.213], [10.41, 6.859, 5.028], [1.613, 5.212, 11.498], [3.802, 6.824, 6.204], [7.767, 2.275, 9.879], [9.294, 2.764, 6.093], [7.888, 4.791, 9.569], [5.089, 1.95, 5.821], [5.741, 8.479, 10.38], [2.625, 3.96, 9.44], [7.906, 3.385, 8.694], [1.122, 2.632, 11.478], [3.947, 0.714, 7.722], [3.961, 0.961, 12.951], [9.305, 6.053, 7.244], [10.389, 1.19, 9.812], [6.349, 5.993, 7.199], [0.181, 7.672, 11.752], [4.579, 1.847, 11.746], [7.565, 9.588, 8.693], [6.233, 4.165, 5.262], [6.238, 10.448, 14.348], [6.339, 5.727, 5.592], [6.504, 0.295, 8.467], [4.927, 0.405, 8.975], [1.022, 9.04, 11.423], [2.498, 0.951, 5.577], [7.126, 8.416, 7.674], [6.422, 2.822, 6.13], [9.533, 4.225, 5.368], [9.481, 5.404, 11.564], [5.665, 7.119, 9.487], [1.877, 4.378, 14.685], [4.664, 9.456, 9.658], [5.906, 7.376, 7.904], [1.842, 2.894, 19.836], [8.928, 3.016, 19.859], [10.237, 4.197, 16.218], [8.83, 7.076, 23.544], [5.327, 8.029, 19.844], [1.826, 8.33, 21.959], [3.449, 9.48, 20.243], [1.83, 0.355, 22.154], [3.579, 9.742, 22.443], [5.329, 8.33, 21.961], [7.002, 5.438, 18.372], [0.082, 5.926, 23.967], [3.579, 3.119, 23.914], [8.829, 5.603, 22.158], [0.079, 8.366, 23.916], [5.328, 3.079, 21.958], [7.075, 3.118, 23.914], [7.078, 8.368, 23.919], [3.58, 0.679, 23.968], [5.169, 1.542, 18.185], [3.625, 4.192, 20.263], [7.273, 6.984, 19.767], [3.579, 4.491, 22.443], [0.079, 9.74, 22.446], [7.083, 9.469, 16.748], [5.134, 9.513, 18.497], [0.08, 3.117, 23.912], [7.078, 0.678, 23.972], [1.83, 3.08, 21.958], [7.001, 9.488, 20.29], [0.162, 4.232, 20.29], [3.58, 5.928, 23.97], [0.088, 1.679, 20.218], [8.828, 8.33, 21.961], [5.331, 0.354, 22.154], [0.169, 0.324, 18.771], [1.985, 6.714, 18.312], [5.328, 5.605, 22.155], [5.299, 6.609, 18.34], [7.079, 9.741, 22.448], [5.407, 8.326, 11.919], [1.831, 7.075, 23.541], [5.357, 2.793, 19.879], [4.735, 5.499, 13.69], [4.112, 10.351, 14.608], [8.828, 0.354, 22.159], [7.221, 1.759, 19.708], [5.33, 1.826, 23.542], [3.594, 6.942, 20.164], [8.829, 1.826, 23.543], [5.329, 7.076, 23.544], [7.078, 5.929, 23.968], [1.867, 4.215, 18.291], [6.846, 0.119, 18.44], [8.885, 9.832, 18.511], [0.08, 0.678, 23.968], [1.83, 1.827, 23.541], [7.998, 6.673, 17.059], [0.146, 9.443, 20.348], [1.852, 8.092, 19.804], [7.078, 4.492, 22.443], [9.476, 1.976, 17.994], [0.08, 4.491, 22.442], [5.334, 4.026, 18.221], [9.048, 1.66, 12.039], [7.032, 4.246, 20.25], [8.808, 8.291, 19.878], [1.832, 5.605, 22.151], [0.271, 5.505, 18.109], [3.575, 8.369, 23.913], [8.828, 3.08, 21.959], [3.576, 5.52, 18.614], [1.786, 9.535, 18.343], [5.785, 2.759, 16.875], [4.607, 2.954, 15.559], [3.589, 1.636, 20.008], [0.111, 6.692, 16.42], [3.726, 5.485, 16.48], [4.239, 8.225, 14.085], [2.275, 9.621, 14.48], [8.907, 4.509, 18.458], [1.842, 1.483, 18.279], [7.718, 0.01, 15.392], [1.829, 6.919, 14.175], [8.85, 7.262, 15.509], [9.565, 6.103, 14.264], [5.801, 6.981, 13.222], [8.892, 2.965, 16.456], [7.044, 7.274, 14.498], [3.683, 4.514, 14.997], [3.45, 0.269, 18.455], [0.713, 5.754, 14.929], [8.984, 1.635, 15.144], [7.111, 1.458, 16.746], [7.204, 3.939, 16.557], [3.736, 0.211, 16.569], [10.292, 7.02, 19.442], [9.062, 9.112, 15.062]]}, "structure_after_r2SCAN": {"cell_angstrom": [10.5, 10.5, 29.0], "elements": "Si O O O O O O O O O Si Si O Si O O O O O Si O O Si Si Si O O Si O O O O O Si Si Si Si O O O Si O Si O O Si O Si O O O O O O O Si Si O O Si O Si Si O O Si O O O O O Si Hf Hf O Hf Hf O O O Hf O Hf O O O O O O O O O O O Hf Hf O O O O O O O O O O O Hf O O O Hf O Hf Hf O Hf O O Hf O Hf Hf O O Hf O O Hf O O Hf Hf O Hf O O O Hf O Hf O O Hf O Al O O O O O O O O Nb O Nb O Nb Nb O Nb Nb Al O O O O O O", "tags": "01001000000011111010000110011010001111010101011010101011001001100001111011121212221222222221112211222112122112121211121212221112211121211112122111111111111111111111111111", "positions_angstrom": [[1.001, 0.464, 6.025], [0.925, 9.32, 9.825], [0.733, 9.462, 5.399], [10.414, 1.648, 5.684], [2.55, 8.701, 12.141], [9.079, 9.995, 8.363], [3.467, 5.588, 7.238], [7.79, 6.24, 5.037], [2.524, 7.428, 5.412], [0.857, 7.606, 7.35], [3.625, 1.691, 6.489], [9.263, 5.832, 5.62], [3.721, 3.305, 11.738], [2.816, 8.28, 13.734], [6.255, 1.833, 12.017], [7.614, 3.892, 12.01], [7.123, 6.37, 11.756], [1.061, 4.887, 7.587], [0.602, 10.518, 12.067], [0.24, 6.236, 7.98], [2.949, 3.075, 6.976], [9.174, 3.035, 7.717], [0.988, 7.881, 5.748], [8.047, 5.176, 11.148], [2.304, 3.776, 11.026], [4.939, 6.402, 5.089], [7.831, 2.153, 5.659], [0.086, 1.426, 11.403], [0.283, 6.414, 9.546], [4.55, 7.909, 7.169], [4.555, 1.452, 10.161], [6.599, 3.22, 7.717], [0.977, 0.293, 7.631], [2.572, 4.368, 7.85], [7.689, 2.37, 11.496], [0.088, 10.388, 8.903], [0.404, 6.2, 11.134], [7.276, 9.08, 10.208], [10.41, 6.859, 5.028], [1.701, 5.247, 11.498], [3.802, 6.824, 6.204], [7.774, 2.29, 9.883], [9.294, 2.764, 6.093], [7.941, 4.803, 9.543], [5.089, 1.95, 5.821], [5.744, 8.496, 10.346], [2.654, 3.968, 9.432], [7.906, 3.385, 8.694], [1.162, 2.664, 11.46], [3.947, 0.714, 7.722], [4.044, 1.015, 12.949], [9.305, 6.053, 7.244], [10.396, 1.196, 9.819], [6.349, 5.993, 7.199], [0.315, 7.698, 11.751], [4.632, 1.9, 11.73], [7.565, 9.588, 8.693], [6.233, 4.165, 5.262], [6.419, 10.481, 14.261], [6.339, 5.727, 5.592], [6.504, 0.295, 8.467], [4.932, 0.414, 8.966], [1.122, 9.088, 11.442], [2.498, 0.951, 5.577], [7.126, 8.416, 7.674], [6.422, 2.822, 6.13], [9.533, 4.225, 5.368], [9.586, 5.392, 11.534], [5.658, 7.123, 9.485], [2.19, 4.409, 14.711], [4.655, 9.465, 9.644], [5.906, 7.376, 7.904], [2.283, 3.36, 19.707], [9.34, 3.48, 19.691], [10.342, 4.29, 15.527], [9.264, 7.574, 23.406], [5.832, 8.43, 19.709], [2.261, 8.828, 21.821], [3.824, 10.028, 20.112], [2.264, 0.853, 22.016], [4.013, 10.24, 22.305], [5.763, 8.828, 21.823], [7.425, 5.814, 18.188], [0.516, 6.424, 23.829], [4.013, 3.617, 23.776], [9.264, 6.101, 22.02], [0.513, 8.864, 23.778], [5.762, 3.577, 21.82], [7.509, 3.616, 23.776], [7.513, 8.866, 23.781], [4.015, 1.177, 23.83], [5.572, 1.943, 18.09], [4.052, 4.695, 20.128], [7.753, 7.445, 19.579], [4.014, 4.989, 22.305], [0.513, 10.238, 22.308], [7.519, 9.764, 16.698], [5.57, 9.924, 18.411], [0.514, 3.615, 23.774], [7.512, 1.176, 23.834], [2.264, 3.578, 21.82], [7.453, 9.954, 20.162], [0.59, 4.746, 20.16], [4.014, 6.426, 23.832], [0.495, 2.194, 20.038], [9.262, 8.828, 21.823], [5.765, 0.852, 22.016], [0.59, 0.802, 18.611], [2.399, 7.203, 18.196], [5.762, 6.103, 22.016], [5.748, 7.013, 18.221], [7.513, 10.239, 22.31], [5.44, 8.38, 11.888], [2.265, 7.573, 23.403], [5.78, 3.256, 19.75], [4.975, 5.609, 13.503], [4.311, 10.437, 14.587], [9.262, 0.852, 22.02], [7.658, 2.229, 19.523], [5.764, 2.324, 23.403], [4.044, 7.465, 20.007], [9.263, 2.324, 23.405], [5.763, 7.574, 23.406], [7.512, 6.427, 23.83], [2.262, 4.671, 18.165], [7.261, 0.543, 18.279], [9.318, 10.297, 18.376], [0.514, 1.176, 23.83], [2.264, 2.325, 23.403], [8.335, 7.034, 16.898], [0.569, 9.976, 20.218], [2.283, 8.592, 19.682], [7.512, 4.99, 22.305], [9.87, 2.392, 17.781], [0.514, 4.989, 22.304], [5.717, 4.43, 18.079], [9.088, 1.707, 12.034], [7.462, 4.708, 20.109], [9.238, 8.79, 19.757], [2.266, 6.103, 22.013], [0.697, 5.998, 18.199], [4.009, 8.867, 23.775], [9.262, 3.578, 21.821], [3.998, 5.999, 18.454], [2.181, 9.99, 18.202], [6.134, 3.122, 16.744], [4.93, 3.308, 15.481], [4.016, 2.135, 19.914], [0.381, 6.703, 16.328], [4.093, 5.886, 16.364], [4.479, 8.303, 14.091], [2.501, 9.627, 14.574], [9.363, 4.961, 18.299], [2.292, 1.945, 18.171], [7.972, 0.168, 15.188], [2.196, 6.879, 14.17], [9.157, 7.461, 15.274], [9.955, 6.398, 14.03], [6.024, 7.102, 13.157], [9.151, 3.114, 16.154], [7.344, 7.371, 14.397], [3.948, 4.806, 14.939], [3.864, 0.705, 18.379], [0.941, 5.74, 14.837], [9.236, 1.696, 14.911], [7.38, 1.753, 16.496], [7.577, 4.236, 16.461], [4.1, 0.532, 16.496], [10.779, 7.537, 19.46], [9.319, 9.29, 14.81]]}, "run_times": ["melt and quench of 2 cells with the learned potential PET-MAD, 64 runs (170 atoms): 2,141 to 6,332 s each on 4 vCPUs (AMD EPYC, Intel Xeon).", "r²SCAN relaxation, 128 runs (170 atoms): 119 to 1,205 s each on 16 vCPUs (AMD EPYC, Intel Xeon).", "HSE06 single point, 4 runs (170 atoms): 407 to 812 s each on 16 vCPUs (AMD EPYC)."]}